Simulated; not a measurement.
{"step": "AlHCl* → AlCl* + H*", "face": "CoAl(110)", "about": "Part of a network of reactions for the thermal atomic layer deposition of CoAl on itself. The slab was cut from the crystal at rev-vdW-DF2's lattice (a = 2.839 Å), and is 6.2 Å thick, with its lowest 50% of atoms held and Al and Co outermost. It's the face that NiAl and RhAl have lowest in rev-vdW-DF2, and its surface energy is 5% above that of CoAl's own lowest, (210), at the middle of the film's range of chemical potentials. In rev-vdW-DF2's tests of this slab with Cl, CO and an adatom, a finer k-mesh than the energies' moved an energy of adsorption by up to 0.02 eV (0.8%), a wider cell (where the site was the same) by 0.006 eV (0.3%), and more held layers by 0.04 eV (1.9%), where the percentages are of those energies' mean size. The clean slab has no moment in rev-vdW-DF2, but r²SCAN+rVV10 has a magnetic state that is 41 meV an atom lower, which isn't used.", "method": "Plane-wave PAW DFT in our DFT code. rev-vdW-DF2 made the structures and vibrations, from starts that learned potentials proposed, and r²SCAN+rVV10, optB88-vdW and RPBE are single points on those structures. optB88-vdW is close kin to rev-vdW-DF2, so their agreement shows little, and RPBE has no dispersion, so it binds large fragments too weakly. A star marks what is adsorbed. Each fragment is alone in its cell on a clean face, where a film that grows is crowded and rough. Energies are electronic, with no zero-point energy unless they say so. The slab is Al32Co32, with its lowest 32 atoms held, in a cell of 0.91 nm² by 22.5 Å, with a dipole correction. Its k-mesh is 2×2 shifted for structures and 3×3 shifted for energies, which are extrapolated from a Gaussian smearing of 0.2 eV. Each energy had a search for lower electronic states. rev-vdW-DF2's also tested for a magnet, and the other methods have spin only where it found one. Wavenumbers are with the slab held still, so by the reduced mass the stretch of a bond to one of its atoms is too low, by up to about half where that atom is much the lighter. Reactants and products are each at their lowest found, and apart, from runs that aren't among those timed here. Atoms count as bonded within 1.22 times the sum of their covalent radii plus 0.1 Å, and hollows of different stacking aren't told apart.", "search": "The learned potential PET-MAD began 18 scans and 40 guesses with the bonds half made, and refined the lowest, which it also tried at 24 other places. Another learned potential climbed from 32 copies of the lowest tops. DFT tried 1 of the lowest paths, and a lower one may exist. Moves between sites and conformers are taken to be faster than the step. One calculator jumped between all these structures, which is the likely cause of any warning on its trajectory's energy.", "known_errors": ["Against 15 barriers of small molecules on Ru, Rh, Ir and NiAl, derived from measurements (three are those of functionals that match molecular beams, one of them RPBE), the mean absolute error was 0.41 eV (46% of the mean size) in rev-vdW-DF2, 0.50 (55%) in r²SCAN+rVV10, 0.35 (39%) in optB88-vdW and 0.16 (18%) in RPBE. On average rev-vdW-DF2 put the 7 from the gas 0.56 eV (77%) too low, the 5 splittings on the surface 0.29 eV (31%) too low and the 3 recombinations 0.28 eV (22%) too high. In rev-vdW-DF2, 29 differences between them of over 0.2 eV (0.87 on average) were 58% off, and 86% had the right sign. So rev-vdW-DF2 missed our pass mark (0.2 eV and 25%, with differences under 50% off and 85% right in sign). RPBE met it. Trends between faces are barely tested. No measured case had a halogen, a precursor or a large ligand, or was on Mo or a silicide.", "In all 26 whole reactions that were checked against tabulated enthalpies (of metal halides, carbonyls and RuO₄), all four methods put the way from the gaseous precursor to the film too far uphill, by a mean 1.6 to 1.9 eV a molecule (47% to 57% of the mean size). Their spread doesn't show this error, and how it's shared among the steps is unknown.", "A random 162 steps were searched again on PET-MAD alone, about three times as hard and from another seed. In rev-vdW-DF2 its top was over 0.1 eV lower (about 14% of a typical barrier) in 24, and that much higher in 11. Only 10 of the lower ones were converged saddles that lead to the products, and those were at most 0.5 eV lower.", "As a test of the program alone, VASP made r²SCAN+rVV10 single points on the same structures for 1099 steps of smaller fragments without spin. Its barriers differed from our DFT code's by a mean 0.004 eV (0.6% of their mean size), and by at most 0.03."], "outcome": "The top is a saddle that was converged on DFT's forces, with a negative curvature along its mode. DFT relaxations from its two sides gave the structures before and after it. Those could stop at 0.05 eV/Å, so either may be a shelf and no true minimum.", "top_above_the_reactants_eV": {"rev-vdW-DF2": 0.01, "r²SCAN+rVV10": 0.02, "optB88-vdW": 0.02, "RPBE": 0.02, "range": "0.01 eV, of values near zero (0.01 eV without RPBE)"}, "reaction_energy_eV": {"rev-vdW-DF2": -0.17, "r²SCAN+rVV10": -0.13, "optB88-vdW": -0.15, "RPBE": -0.15, "range": "0.04 eV, 27% of their mean size (0.04 eV without RPBE)", "signs": "agree"}, "rates": {"about": "By transition-state theory, at kT/h over the highest in free energy of the top and the two sides, with no tunnelling, diffusion or count of equivalent paths. Where two fragments meet, a constant is per site, and is to be multiplied by both coverages. The adsorbate's atoms vibrate harmonically on a rigid slab, with imaginary modes and those under 50 cm⁻¹ raised to that, which understates the entropy of what is loosely bound.", "°C": [200, 300, 400], "forward": "In every method its free energy only falls, so it's at the theory's ceiling of kT/h, about 1e13 per s.", "backward": {"rev-vdW-DF2_zero_point_change_to_the_top_eV": -0.03, "rev-vdW-DF2_prefactor_over_the_top_at_300_°C_per_s": "1.4e+13", "log10_rate_constant_per_s": {"rev-vdW-DF2": [11.2, 11.6, 11.9], "r²SCAN+rVV10": [11.5, 11.9, 12.1], "optB88-vdW": [11.3, 11.7, 12.0], "RPBE": [11.3, 11.7, 12.0], "range": [0.3, 0.3, 0.2], "range_without_RPBE": [0.3, 0.3, 0.2]}}}, "in_rev-vdW-DF2": {"apart": {"AlHCl*": "Al to 2 Al and 2 Co; H to 1 Co", "AlCl*": "Al to 2 Al and 2 Co", "H*": "H to 2 Co"}, "along_the_path": {"before": {"eV_against_the_top_on_the_structures_mesh": -0.01, "parting_Al1–H3_Å": 2.02, "bonded": "Al to 2 Al and 2 Co; H to 1 Co"}, "top": {"eV_against_the_top_on_the_structures_mesh": 0.0, "parting_Al1–H3_Å": 2.24, "bonded": "Al to 2 Al and 2 Co; H to 1 Co"}, "after": {"eV_against_the_top_on_the_structures_mesh": -0.17, "parting_Al1–H3_Å": 3.0, "bonded": "Al to 2 Al and 2 Co; H to 2 Co"}}, "at_the_top": {"bonds_to_the_slab_Å": {"Al1–Co(s)": [2.32, 2.35], "Al1–Al(s)": [2.77, 2.77], "H3–Co(s)": [1.53]}, "own_bonds_Å": {"Al1–Cl2": 2.1}, "bader_charge_e": 0.56, "bader_charges_e": {"Al1": 1.63, "Cl2": -0.8, "H3": -0.27}, "work_function_eV": {"clean": 5.0, "with_it": 5.31}, "d_band_centre_of_the_bonded_atoms_when_clean_eV": -0.72, "largest_move_of_a_slab_atom_Å": 0.13, "wavenumbers_cm-1": "332i 41 59 134 183 196 198 567 1773", "structure_Å": "Al1 0.00 0.00 1.74; Cl2 -0.07 -0.08 3.84; H3 -1.35 -1.73 1.27; Al(s) -1.71 1.19 -0.09; Al(s) 1.69 -1.22 -0.08; Co(s) 0.78 1.10 -0.14; Co(s) -0.85 -1.21 -0.08"}}, "run_times": ["a search for a fragment's poses with the learned potential PET-MAD (67 atoms): 193 s on 16 vCPUs (AMD EPYC).", "a search for a step's saddles with the learned potential PET-MAD (67 atoms): 432 s on 16 vCPUs (AMD EPYC).", "rev-vdW-DF2 search for a saddle and its ends in our DFT code, with the learned potential PET-MAD choosing the steps (67 atoms): 222 s on 16 vCPUs (AMD EPYC).", "rev-vdW-DF2 relaxation of a slab in our DFT code (64 atoms): 17 s on 16 vCPUs (AMD EPYC).", "rev-vdW-DF2 single point on a slab in our DFT code, with a search for lower electronic states, 3 runs (64 to 67 atoms): 11 to 329 s each on 16 vCPUs (AMD EPYC).", "r²SCAN+rVV10 single point on a slab in our DFT code, with a search for lower electronic states, 2 runs (64 to 67 atoms): 62 to 131 s each on 16 vCPUs (AMD EPYC).", "optB88-vdW single point on a slab in our DFT code, with a search for lower electronic states, 2 runs (64 to 67 atoms): 23 to 46 s each on 16 vCPUs (AMD EPYC).", "RPBE single point on a slab in our DFT code, with a search for lower electronic states, 2 runs (64 to 67 atoms): 15 to 29 s each on 16 vCPUs (AMD EPYC).", "searches for saddles and their ends with a learned potential, and not DFT (67 atoms): 17 s on one shared H100.", "rev-vdW-DF2 force constants of an adsorbate by finite differences in our DFT code (67 atoms): 128 s on 16 vCPUs (AMD EPYC)."]}